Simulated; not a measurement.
{"formula": "Y3Ni2Al6", "space_group": "Im-3m", "property": "electric field gradients and quadrupole couplings", "method": {"name": "r²SCAN", "program": "our DFT code", "known_error": "In our tests on 74 crystals, 83 quadrupole couplings of various elements lay typically 10% from the measured ones, and within 25% four times in five, though small ones can be far off."}, "notes": ["The gradients are for atoms at rest. Vzz is the tensor's principal value of largest size. A coupling is the size of eQVzz/h, for the isotope's tabulated quadrupole moment Q (Stone, IAEA, INDC(NDS)-0833, 2021).", "The gradient at Ni is less sure than the known error says. In our repeats of gradients over 0.3 × 10²¹ V/m² that passed our other checks, our DFT code's and VASP's sizes differed by over a quarter at 17 of 48 sites of Ni and 12 of 44 of Ir, against 4% of all others."], "caution": "Some of these results are doubtful; see the notes after them.", "values": {"sites": {"Y": {"Vzz_1e21_V_per_m2": 4.15, "asymmetry": 0.0}, "Ni": {"Vzz_1e21_V_per_m2": -8.02, "asymmetry": 0.0, "isotope": "61Ni", "quadrupole_coupling_size_MHz": 31.4, "highest_NQR_line_MHz": 15.7}, "Al": {"Vzz_1e21_V_per_m2": 2.04, "asymmetry": 0.43, "Vzz_axis": "along ⟨110⟩", "isotope": "27Al", "quadrupole_coupling_size_MHz": 7.23, "highest_NQR_line_MHz": 2.1}}}, "structure": {"cell": {"a": 9.283}, "sites": [["Y", "12e", 0.2698, 0, 0], ["Ni", "8c", 0.25, 0.25, 0.25], ["Al", "24h", 0, 0.3295, 0.3295]], "relaxed_in": "r²SCAN", "starting_structure": "a calculated one from the Alexandria database"}, "ground_state": {"method": "r²SCAN", "program": "our DFT code", "energy_above_hull_meV_per_atom": 103, "magnetic_order": "none"}, "notes_on_the_results": {"notes": ["By Löwdin's projections, Al's p orbital along the axis of Vzz holds 0.65 electrons, and the two across it 0.86 each on average. These counts move charge from anions to cations, so they compare only between sites with like neighbours, and to about 0.03 electron. In our tests such counts followed large changes of a gradient, but not always those of about 10%.", "At Y and Ni, a coarser mesh of k-points may change the gradient by up to a quarter, or by 0.04 × 10²¹ V/m² where it is small."]}, "run_times": {"this_property": ["Our DFT code, r²SCAN single point with electric field gradients (22 atoms, 8×8×8 k-mesh): 7 s on 16 vCPUs (AMD EPYC).", "Our DFT code, r²SCAN single point with electric field gradients (22 atoms, 6×6×6 k-mesh): 15 s on 4 vCPUs (AMD EPYC).", "Our DFT code, r²SCAN single point (22 atoms, 6×6×6 k-mesh): 24 s on 4 vCPUs (AMD EPYC).", "Together these used 4.5 vCPU-minutes."]}}